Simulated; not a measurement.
{"formula": "RbTiBr3", "space_group": "P-1", "property": "electric field gradients and quadrupole couplings", "method": {"name": "r²SCAN+U+rVV10 (U = 1.4 eV on Ti)", "program": "dft", "known_error": "In our tests on 74 crystals, none a known magnet or with a U, 83 quadrupole couplings lay typically 10% from the measured ones, but small ones can be far off, and in four salts with nearly degenerate d orbitals Fe's Mössbauer splittings were mostly 1.6 to 3 times too large."}, "notes": ["The gradients are for atoms at rest. Vzz is the tensor's principal value of largest size. A coupling is the size of eQVzz/h, for the isotope's tabulated quadrupole moment Q (Stone, IAEA, INDC(NDS)-0833, 2021). A site's number counts its element's sites in the structure's order.", "The gradients are those of the magnetic state, whose order, uneven filling of the orbitals or slight distortion can give a site a gradient or an asymmetry that the structure's symmetry forbids. Where it makes a site's atoms differ, the largest is given. An NQR line leaves out the hyperfine field of that order, which would split it.", "The remaining notes are on the crystal's structure and ground state.", "In our tests on five chlorides and bromides, the gap in r²SCAN with a U was up to 1.5 eV too narrow.", "r²SCAN+U+rVV10 can choose the wrong magnetic order, or give one to a crystal that really has none.", "With a U, an order of the d orbitals can distort a crystal far more than it really does."], "caution": "Some of these results are doubtful; see the notes after them.", "values": {"sites": {"Rb": {"Vzz_1e21_V_per_m2": 1.38, "asymmetry": 0.5, "isotope": "87Rb", "quadrupole_coupling_size_MHz": 4.45, "highest_NQR_line_MHz": 2.32}, "Ti1": {"Vzz_1e21_V_per_m2": 4.47, "asymmetry": 0.83, "isotope": "49Ti", "quadrupole_coupling_size_MHz": 26.7, "highest_NQR_line_MHz": 5.31}, "Ti2": {"Vzz_1e21_V_per_m2": 4.31, "asymmetry": 0.97, "isotope": "49Ti", "quadrupole_coupling_size_MHz": 25.7, "highest_NQR_line_MHz": 4.95}, "Br1": {"Vzz_1e21_V_per_m2": -8.85, "asymmetry": 0.59, "Vzz_axis": "at 87° to its shortest bond (to Ti)", "isotope": "79Br", "quadrupole_coupling_size_MHz": 66.1, "highest_NQR_line_MHz": 34.9}, "Br2": {"Vzz_1e21_V_per_m2": -8.08, "asymmetry": 0.58, "Vzz_axis": "at 87° to its shortest bond (to Ti)", "isotope": "79Br", "quadrupole_coupling_size_MHz": 60.3, "highest_NQR_line_MHz": 31.8}, "Br3": {"Vzz_1e21_V_per_m2": -8.53, "asymmetry": 0.67, "Vzz_axis": "at 89° to its shortest bond (to Ti)", "isotope": "79Br", "quadrupole_coupling_size_MHz": 63.7, "highest_NQR_line_MHz": 34.2}}}, "structure": {"cell": {"a": 6.451, "b": 7.447, "c": 7.452, "alpha": 60.03, "beta": 84.05, "gamma": 85.25}, "sites": [["Rb", "2i", 0.2453, 0.3397, 0.3326], ["Ti", "1a", 0, 0, 0], ["Ti", "1d", 0.5, 0, 0], ["Br", "2i", 0.222, 0.8349, 0.3359], ["Br", "2i", 0.237, 0.3357, 0.8322], ["Br", "2i", 0.2905, 0.8312, 0.8318]], "relaxed_in": "r²SCAN+U+rVV10 (U = 1.4 eV on Ti)", "starting_structure": "a calculated one from the Materials Project"}, "ground_state": {"method": "r²SCAN+U+rVV10", "program": "dft", "energy_above_hull_meV_per_atom": 0, "magnetic_order": "antiferromagnetic"}, "notes_on_the_results": {"notes": ["By Löwdin's projections, Br1's p orbital along the axis of Vzz holds 1.93 electrons, and the two across it 1.83 each on average; Br2's p orbital along the axis of Vzz holds 1.92 electrons, and the two across it 1.83 each on average; Br3's p orbital along the axis of Vzz holds 1.93 electrons, and the two across it 1.83 each on average. These counts move charge from anions to cations, so they compare only between sites with like neighbours, and to about 0.03 electron. In our tests an imbalance of under 0.2 electron followed the gradient poorly.", "Where the asymmetry is near 1, Vzz's sign and axis say little.", "The remaining notes are on the crystal's structure and ground state.", "The crystal's relaxation began in space group P6_3/mmc with 10 atoms in the primitive cell, and didn't keep that symmetry.", "The electrons with a U may settle in several states, and this is the lowest that a search found in this cell."]}, "run_times": {"this_property": ["r²SCAN+U+rVV10 single point with electric field gradients (20 atoms, 72 k-points, spin-polarised): 72 s on 16 vCPUs (AMD EPYC).", "r²SCAN+U+rVV10 single point (20 atoms, 72 k-points, spin-polarised): 2.5 min on 16 vCPUs (AMD EPYC).", "Together these used 59 vCPU-minutes."]}}